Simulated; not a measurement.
{"formula": "K2Zn2Be3F12", "space_group": "P2_13", "property": "refractive index and optical absorption", "method": {"name": "r²SCAN by independent particles, moved to HSE06's gap, without excitons, local fields, phonons or spin–orbit coupling", "program": "dft", "known_error": "In our tests on 54 crystals with direct gaps over 1.2 eV, it missed the refractive index measured below the gap by 3% on average, while Abbe numbers were about a quarter too high, and absorption near the edge was often only half the measured."}, "notes": ["The onsets rest on HSE06's gap, which is too narrow in such halides, and leave out excitons, which lower a real edge and so take back part of that error. In our tests on five, that gap lay from 1.5 eV under the measured edge of absorption to 0.3 above it.", "Coordinates of k are in the reciprocal axes of the conventional cell.", "The remaining notes are on the crystal's structure and ground state.", "The gap of a halide in r²SCAN is typically 25 to 35% too narrow, by our tests."], "values": {"refractive_index_at_long_wavelengths": 1.38, "electronic_permittivity": 1.91, "refractive_index_at_589_nm": 1.39, "abbe_number": 120, "onset_of_direct_absorption_at_1_per_μm_eV": 9.09, "onset_above_band_gap_eV": 0.85, "onset_of_direct_absorption_at_10_per_μm_eV": 9.87, "direct_absorption_at_589_nm_per_μm": 0, "efficiency_of_an_ideal_solar_cell_0.5_μm_thick_by_direct_absorption_percent": 0.0}, "structure": {"cell": {"a": 9.919}, "sites": [["K", "4a", 0.0629, 0.0629, 0.0629], ["K", "4a", 0.2969, 0.2969, 0.2969], ["Zn", "4a", 0.5838, 0.5838, 0.5838], ["Zn", "4a", 0.8483, 0.8483, 0.8483], ["Be", "12b", 0.0378, 0.7288, 0.1274], ["F", "12b", 0.0068, 0.5805, 0.1557], ["F", "12b", 0.0122, 0.8068, 0.26], ["F", "12b", 0.0237, 0.9414, 0.796], ["F", "12b", 0.0758, 0.184, 0.7447]], "relaxed_in": "r²SCAN", "starting_structure": "a measured one from the Crystallography Open Database"}, "ground_state": {"method": "r²SCAN", "program": "dft", "energy_above_hull_meV_per_atom": 10, "magnetic_order": "none"}, "notes_on_the_results": {"notes": ["Every transition is moved up by 1.77 eV, which makes the least direct gap 8.31 eV, as in HSE06. The band gap in HSE06 is 8.24 eV, and without phonons nothing is absorbed between the two.", "The transition across r²SCAN's least direct gap, at a point near k = (0.05, 0.03, 0.05), is forbidden or nearly so: its Kane energy 2|p|²/m is under 0.01 eV. The first transition at that point whose mean Kane energy is 1 eV or more lies 1.46 eV higher.", "Direct absorption that is under 1 per μm, but can still matter in a thick piece, begins at the least direct gap of 8.31 eV.", "Up to 15 eV, the mean ε₂, smoothed by 0.1 eV, has peaks of 0.92 at 11.5 eV and 1.3 at 14.5 eV."]}, "run_times": {"this_property": ["HSE06 single point with band energies (76 atoms, 2×2×2 k-mesh, bands at 1 k-point): 23 s on 32 vCPUs (AMD EPYC).", "r²SCAN single point with independent-particle optics (76 atoms, 3×3×3 k-mesh, 507 bands, k·p interpolation between the k-points): 76 s on 16 vCPUs (AMD EPYC).", "r²SCAN single point with independent-particle optics (76 atoms, 3×3×3 k-mesh, 1 k-point for the optics, 161 empty bands): 52 s on 16 vCPUs (AMD EPYC).", "Together these used 46 vCPU-minutes."]}}